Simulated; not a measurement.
{"formula": "Gd2AlGe6", "space_group": "C2/m", "property": "magnetic moments under pressure", "method": {"name": "r²SCAN, from cells of slightly less and more volume with the shape and atoms relaxed, at 0 K", "program": "dft", "known_error": "In our tests of r²SCAN on three strongly magnetic metals, the net moment's fall with pressure was within 12% of the measured one in two of them, but three times too small in YFe₂, and in 29 crystals whose d ln m/d ln V was 1 or more, another meta-GGA found no magnetic order in half, and typically differed by a factor of two in the rest."}, "notes": ["The remaining notes are on the crystal's structure and ground state.", "r²SCAN can choose the wrong magnetic order in a metal."], "structure": {"cell": {"a": 8.307, "b": 8.594, "c": 10.537, "beta": 101.85}, "sites": [["Gd", "8j", 0.0883, 0.2473, 0.3377], ["Al", "4i", 0.1981, 0, 0.8012], ["Ge", "4i", 0.0703, 0, 0.1163], ["Ge", "4i", 0.1471, 0, 0.5597], ["Ge", "4i", 0.3643, 0, 0.4145], ["Ge", "4i", 0.4912, 0, 0.1168], ["Ge", "8j", 0.2185, 0.2869, 0.8836]], "relaxed_in": "r²SCAN", "starting_structure": "a calculated one from the Materials Project"}, "values": {"log_moment_slope_with_log_volume": 0.05, "hydrostatic_bulk_modulus_GPa": 80.5}, "ground_state": {"method": "r²SCAN", "program": "dft", "energy_above_hull_meV_per_atom": 30, "magnetic_order": "antiferromagnetic"}, "notes_on_the_results": {"notes": ["With 2% less and more volume (steps of 0.02 in ln V), and the shape and atoms relaxed, in the same magnetic order, the pressure changes by +1.68 and −1.54 GPa, which is a bulk modulus of 80.5 GPa. Each 1% of volume changes a by 0.33%, b by 0.34% and c by 0.34%, and the angles too.", "The integral of the spin density's size, which is 1.64 μB per atom, changes by −0.09% when squeezed and by +0.09% when stretched, so d ln m/d ln V is 0.05."]}, "run_times": {"this_property": ["r²SCAN relaxation in a fixed cell, 9 runs (36 atoms, 120 k-points, spin-polarised): from 61 s (1 step) to 8.5 min (5 steps) on 16 vCPUs, summing to 37 min."]}}